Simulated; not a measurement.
{"formula": "Ba3InPu2O9", "space_group": "P1", "property": "magnetic ground state among collinear orders", "method": {"name": "r²SCAN+U (U = 1 eV on Pu)", "program": "dft", "known_error": "Our tests don't give its error for the magnetic order of a compound of Np or Pu, and it can choose the wrong order, or give one to a crystal that really has none. Its competing phases and elements may have used any of our builds. Put on one zero, their energies agreed within 0.13 meV per atom in nine of ten, but about one magnetic run in fifty ended in another state."}, "notes": ["The moments are spins alone, and a site's is that within a sphere whose radius is about 0.4 of its atom's shortest bond.", "A label such as Pu1 counts that element's sites, in the structure's order.", "The values with spin–orbit coupling rest on a further run, with no atom moved and the spins started along c. All the others leave it out. A small change in an actinide's spin doesn't show that the coupling matters little.", "The moments on plutonium are the spins alone, without the orbital moment, which opposes the spin and is usually as large or larger. The real moments on plutonium, and their order, may be quite different, or they may vanish.", "With a U, an order of the f orbitals can distort a crystal far more than it really does."], "caution": "Some of these results are doubtful; see the notes after them.", "structure": {"cell": {"a": 6.086, "b": 6.101, "c": 7.527, "alpha": 89.98, "beta": 89.94, "gamma": 60.1}, "sites": [["Ba", "1a", 0, 0, 0], ["Ba", "1a", 0.3305, 0.3362, 0.35], ["Ba", "1a", 0.6683, 0.6652, 0.6926], ["In", "1a", 0.3346, 0.3338, 0.848], ["Pu", "1a", 0.6653, 0.6685, 0.176], ["Pu", "1a", 0.9964, 0.0025, 0.5191], ["O", "1a", 0.0118, 0.5144, 0.0284], ["O", "1a", 0.1499, 0.668, 0.6857], ["O", "1a", 0.181, 0.1543, 0.6843], ["O", "1a", 0.3187, 0.8101, 0.3248], ["O", "1a", 0.4985, 0.9896, 0.0084], ["O", "1a", 0.5348, 0.4772, 0.0105], ["O", "1a", 0.6638, 0.1873, 0.6831], ["O", "1a", 0.7814, 0.8688, 0.3494], ["O", "1a", 0.8444, 0.3515, 0.3504]], "relaxed_in": "r²SCAN+U (U = 1 eV on Pu)", "starting_structure": "a calculated one from the Alexandria database"}, "values": {"magnetic_order": "antiferromagnetic", "kind_of_order_is_decided_in_this_method": false, "net_moment_μB_per_formula_unit": 0.0, "site_moments_μB": {"Pu1": [2.78, -2.78], "Pu2": [3.44, -3.44], "O9": [0.05, -0.05], "O8": [0.04, -0.04]}, "with_spin_orbit": {"sizes_of_spin_moments_μB": {"Pu": {"from": 2.6, "to": 3.26}}}, "without_it_on_the_same_k_points": {"sizes_of_spin_moments_μB": {"Pu": {"from": 2.78, "to": 3.44}}}, "list_of_orders": [{"order": "parallel spins", "energy_meV_per_magnetic_atom": 0}, {"order": "spins opposed in 1/6 of the Pu–Pu pairs at 4.37 Å, 1/3 at 6.07 Å and 1/3 at 6.10 Å", "energy_meV_per_magnetic_atom": 1.3}, {"order": "the ground state's order (spins opposed in 1/3 of the Pu–Pu pairs at 4.37 Å, 1/3 at 6.07 Å and 2/3 at 6.10 Å)", "energy_meV_per_magnetic_atom": 1.7}, {"order": "spins opposed in none of the Pu–Pu pairs at 4.37 Å, all at 6.07 Å and none at 6.10 Å", "energy_meV_per_magnetic_atom": 2.2}, {"order": "spins opposed in all of the Pu–Pu pairs at 4.37 Å, none at 6.07 Å and none at 6.10 Å", "energy_meV_per_magnetic_atom": 6.8}]}, "ground_state": {"method": "r²SCAN+U", "program": "dft", "energy_above_hull_meV_per_atom": 18}, "notes_on_the_results": {"notes": ["The lowest orders lie so close that the rougher and the final runs rank them differently, so the kind of order isn't decided.", "By their coarse meshes of k-points, the list's energies can be several meV off.", "The crystal's relaxation began in space group P-3m1 with 15 atoms in the primitive cell, and didn't keep that symmetry.", "Spins are opposed in 1/3 of the Pu1–Pu2 pairs at 4.37 Å and in 1/3 at 6.07 Å. The spins form (100) layers 1.8 to 3.5 Å apart, two up and two down. The pairs that O bridges at over 140° are Pu–O–Pu at 4.37 Å (166 to 172°), 1/3 opposed.", "This is the lowest state found from nine collinear starts. The list's distances and energies, per Pu, are from rougher runs with fewer k-points, on the structure relaxed from parallel spins. With the two compared states relaxed and with the full k-points, this state lies 1.3 meV per Pu below parallel spins. The list leaves out further states, from +2.8 up.", "The electrons with a U may settle in several states, and this is the lowest that a search found in this cell. The orbitals with a U have less symmetry than the starting structure, and the atoms were free to follow. A run that starts from free atoms' orbitals, with high parallel spins, ends instead in a metal. That lies 20 meV per atom above the lowest state that a search of the orbitals finds, with both on a starting guess that a learned potential had relaxed and DFT hadn't."]}}